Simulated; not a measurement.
{"formula": "SrBi2Se4", "space_group": "R-3m", "property": "refractive index and optical absorption", "method": {"name": "r²SCAN with spin–orbit coupling, by independent particles, with the shift that would give HSE06's gap without the coupling, and without excitons, local fields or phonons", "program": "dft", "known_error": "In our tests it missed 15 measured gaps of compounds of Tl, Pb or Bi by 0.4 eV on average, mostly too low, and eight refractive indices were 4% too high."}, "notes": ["Each transition is smeared by 0.1 eV, which limits how well an onset is placed.", "Local fields would lower the index and the absorption most for light polarised perpendicular to its layers. In our tests on four layered semiconductors, that index less the one within the layers was 0.2 to 0.6 too high, so a large birefringence may be half the real one, and a small one many times too small or of the wrong sign.", "The remaining notes are on the crystal's structure and ground state.", "The ground state's two gaps alone don't show whether spin–orbit coupling has inverted the bands.", "Without spin–orbit coupling, the gap in r²SCAN+rVV10 of a compound of Pb, Bi or Po can be far wider than the real one, as it is in PbTe and Bi₂Te₃.", "With spin–orbit coupling a gap in r²SCAN+rVV10 is usually too narrow, unless the bands are inverted, so it needn't be nearer the real one than the gap without."], "caution": "Some of these results are doubtful; see the notes after them.", "values": {"refractive_index_at_long_wavelengths": 3.56, "electronic_permittivity": 12.7, "refractive_index_at_589_nm": 3.96, "refractive_index_at_589_nm_by_polarisation": {"across c": 4.01, "along c": 3.87}, "birefringence_at_long_wavelengths": 0.417, "birefringence_at_589_nm": 0.147, "abbe_number": null, "onset_of_direct_absorption_at_1_per_μm_eV": 0.7, "onset_above_band_gap_eV": 0.12, "onset_of_direct_absorption_at_10_per_μm_eV": 1.63, "direct_absorption_at_589_nm_per_μm": 22, "efficiency_of_an_ideal_solar_cell_0.5_μm_thick_by_direct_absorption_percent": 16.5}, "structure": {"cell": {"a": 4.225, "c": 40.089}, "sites": [["Sr", "3a", 0, 0, 0], ["Bi", "6c", 0, 0, 0.4279], ["Se", "6c", 0, 0, 0.132], ["Se", "6c", 0, 0, 0.287]], "relaxed_in": "r²SCAN+rVV10", "starting_structure": "a calculated one, made by putting other elements into a structure from the Materials Project or the Crystallography Open Database and relaxing it with the learned potential PET-OMat"}, "ground_state": {"method": "r²SCAN+rVV10", "program": "dft", "energy_above_hull_meV_per_atom": 37, "magnetic_order": "none"}, "notes_on_the_results": {"notes": ["Every transition is moved up by 0.23 eV, which without the coupling would make the least direct gap 1.21 eV, as in HSE06. The coupling narrows r²SCAN's least direct gap by 0.63 eV, to 0.35 eV, which the shift makes 0.58 eV. It narrows r²SCAN's band gap by 0.63 eV, and the same change turns the 1.21 eV in HSE06 into 0.58 eV.", "Some polarisation reaches 1 per μm at 0.66 eV, and at 0.95 eV all of them do, a spread of 0.29 eV. By axis, it is first reached at 0.66 eV across c and 0.95 eV along c.", "Up to 8 eV, the mean ε₂, smoothed, has peaks of 15 at 3.0 eV and 14 at 4.8 eV.", "Light of 589 nm lies above the direct gap, so the index there is the real part of a complex one, which we haven't tested and which can change fast with the wavelength. The mean index rises by 0.0576 from 656 to 486 nm, for an Abbe number of 51.3, which doesn't count, since the crystal absorbs at or near those wavelengths.", "Sunlight (AM1.5G) offers 63.4 mA/cm² above the band gap of 0.58 eV, of which a film 500 nm thick on a mirror, with no reflection at its front, absorbs 58.0. With only the radiative loss of a perfect absorber with that gap, a film's efficiency would be 16.5%.", "Without the coupling, by the same functional and shift, absorption would reach 1 per μm at 1.71 eV, which is 0.50 eV above its band gap of 1.21 eV; the spread between polarisations would be 0.22 eV; at 589 nm the absorption would be 3.7 per μm and the index 4.05; a film's efficiency would be 21.7%."]}, "run_times": {"this_property": ["r²SCAN single point, 2 runs (7 atoms): 7 s (64 k-points) and 10 s (196 k-points) on 4 vCPUs (AMD EPYC).", "r²SCAN single point with band energies, 2 runs (7 atoms, 128 k-points): 9 s (bands at 3 k-points) and 20 s (bands at 88 k-points) on 4 vCPUs (AMD EPYC).", "HSE06 single point with band energies (7 atoms, 100 k-points, bands at 1 k-point): 37 s on 16 vCPUs (AMD EPYC).", "r²SCAN+SOC single point with band energies (7 atoms, 100 k-points, with a search for the band edges over many further k-points): 10 s on 16 vCPUs (AMD EPYC).", "r²SCAN+SOC ground state and band symmetries (7 atoms, 6×6×6 k-mesh): 35 s on 16 vCPUs (AMD EPYC).", "r²SCAN+SOC single point with independent-particle optics (7 atoms, 256 k-points, 6,912-point k-mesh for the optics, 84 empty bands): 30 min on 16 vCPUs (AMD EPYC).", "r²SCAN single point with independent-particle optics (7 atoms, 256 k-points, 6,912-point k-mesh for the optics, 42 empty bands): 1.9 min on 16 vCPUs (AMD EPYC).", "r²SCAN single point with independent-particle optics (7 atoms, 169 k-points, 42 empty bands): 3.5 min on 4 vCPUs (AMD EPYC).", "Together these used 9.1 vCPU-hours."]}}